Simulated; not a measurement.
{"formula": "CaBi2ZrO6", "space_group": "R3", "property": "spin–orbit splittings at the band edges", "method": {"name": "r²SCAN with spin–orbit coupling", "program": "dft", "known_error": "In our tests on 11 semiconductors with no atom heavier than tellurium, r²SCAN's split-off energies were typically 5% under the measured ones (in Carrier and Wei, arXiv:cond-mat/0403409), while its gaps are usually too narrow, and its spin splittings have had only one test against measurement (Sakano et al., arXiv:1205.3005)."}, "notes": ["The bands, and so the gap, were made self-consistent with spin–orbit coupling, with no atom moved.", "Coordinates of k are in the reciprocal axes of the conventional cell.", "The remaining notes are on the crystal's structure and ground state.", "With spin–orbit coupling a gap in r²SCAN is usually too narrow, so it needn't be nearer the real one than the gap without."], "values": {"r²SCAN_gap_without_the_coupling_eV": 3.61, "r²SCAN_gap_with_the_coupling_eV": 3.03, "valence_top_at": "near k = (0.29, 0.02, 1.4)", "conduction_bottom_at": "near k = (0.15, 0.37, 1.08)", "valence_spin_splitting_meV": 30, "conduction_spin_splitting_meV": 420, "conduction_spin_splitting_coefficient_α_eV_Å": 1.3}, "structure": {"cell": {"a": 5.932, "c": 14.879}, "sites": [["Ca", "3a", 0, 0, 0], ["Bi", "3a", 0, 0, 0.2172], ["Bi", "3a", 0, 0, 0.714], ["Zr", "3a", 0, 0, 0.5042], ["O", "9b", 0.0148, 0.4199, 0.7804], ["O", "9b", 0.0271, 0.7503, 0.6087]], "relaxed_in": "r²SCAN", "starting_structure": "a calculated one from the Alexandria database"}, "ground_state": {"method": "r²SCAN", "program": "dft", "energy_above_hull_meV_per_atom": 46, "magnetic_order": "none"}, "notes_on_the_results": {"notes": ["Without the coupling, the conduction edge at the zone-boundary point k = (0, 0.5, 1) has three levels within 1.08 eV. With it, the second pair of levels there lies 637 meV higher than the first, and the third 1.70 eV higher. The closest fit to one threefold level has a split-off energy of 1.17 eV, with the reverse of the coupling's sign in p orbitals. That doesn't count as a value, since levels so far apart may be unrelated, and fit by chance.", "Without the coupling, the valence edge isn't a threefold level that lies clear of the other bands, so it gets no split-off energy.", "Spins at the valence edge: the band's two branches lie 30 meV apart. The edge is a valley away from the k-points at which time reversal makes them meet, so it has no linear coefficient.", "Spins at the conduction edge: the band's two branches lie 422 meV apart. The edge lies 0.171 Å⁻¹ from the zone-boundary point k = (0, 0.5, 1), where time reversal makes them meet, and 128 meV lower than the band there. Near that point they part by 2αk, with a linear coefficient α of 1.34 eV Å roughly along [2 −1 0] and next to nothing across it. The spins keep mostly to one axis, along [2 2 −3]. Their component along it makes up 99% of their squared length, with each direction of k weighted by its splitting squared. The points that are equivalent to it, or nearly, have other axes, and over them all the share is 93%. Rashba's pattern makes up 48% of the spins' squared length, with the same weights.", "The remaining notes are on the crystal's structure and ground state.", "Without spin–orbit coupling, a wide gap in r²SCAN of an oxide of Bi is typically within about 10% of the measured edge of absorption."]}, "run_times": {"this_property": ["r²SCAN+SOC single point with band energies (10 atoms, 4×4×4 k-mesh, with a search for the band edges over many further k-points): 18 s on 16 vCPUs (AMD EPYC)."]}}